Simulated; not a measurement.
{"material": "amorphous SiO₂/largely crystalline HfO₂ with an oxide layer of 50% Al and 50% P", "family": "dipole layers between amorphous silica and largely crystalline hafnia", "design": {"dopant": "P", "codopant": "Al", "share": 50}, "added_cations_1e14_per_cm2": {"Al": 3.63, "P": 3.63}, "method": "Learned potentials made this structure. NEP89 quenched the two films, and PET-MAD relaxed them, and then, with every mass set to 25 u, melted the middle of the stack at 5000 K, held it at 3200 K for 4.5 ps, cooled it to 1400 K in 9 ps and then to 100 K, and relaxed it. r²SCAN at 500 eV (PAW, Γ point, dipole correction) then relaxed it for up to 12 steps, towards 0.12 eV/Å. Atoms tagged 0 stayed where the potentials put them, and those tagged 2 moved as one body. The undoped stacks' and crystalline oxides' values were calculated beforehand in the DFT code, with the same PAW files. A threshold shift is the vacuum step of a blank, which is the same stack with a layer of HfO₂, less this stack's. In trials with P alone, no chain of bonds joined the silica to the hafnia in 3 of 16 cells. The shift of such a cell is that of two separate faces with the oxide between them, and not of a bonded gate stack.", "check_against_measurements": "This method missed its check: for six elements, differences between mean shifts were 0.32 V off, where 0.25 was allowed and predicting no change gives 0.44. That supports a large change's direction, and not its size. The other quantities are unchecked. Measured with Al alone, in other stacks: +40 mV for each 10¹⁴/cm² (Suarez-Segovia et al., IEEE Electron Device Letters), and +0.12 V for 0.56 nm of its oxide (Zheng et al., IEEE Transactions on Electron Devices, 2022). No measured shift was compared for P.", "limits": "There is no silicon channel, gate metal or fixed charge, and the layer was put at the interface by hand. The potentials have no explicit long-range electrostatics. PET-MAD's energies favour large dipoles more than r²SCAN's do, so it probably exaggerates differences between layers. The slab's free faces can set its gap. The melt's height is fixed by an assumed volume for each oxide, which the added thickness mostly repeats.", "note": "This is one small glass. Its step scatters from glass to glass by 0.6 to 1.2 V, depending on the layer, so only the mean of many is a prediction. A state's shares are as the DFT code divides it among the atoms, and another division would give other shares.", "zero_of_the_shifts": "The blank only adds HfO₂ to HfO₂, which should shift nothing, yet its vacuum step lies 0.26 ± 0.05 V from that of the stack with no layer, for an unknown cause. So the zero of these shifts is unsure by about that much, and those from the blank were mostly more negative than the measured ones. This layer's mean shift is negative from the blank and positive from the stack with no layer, so the calculation doesn't show which way it moves a threshold.", "threshold_shift_of_all_cells_V": {"mean": -0.025, "standard_error": 0.11, "cells": 124, "mean_from_the_stack_with_no_layer": 0.246}, "r2SCAN": {"vacuum_step_hafnia_less_silica_eV": -1.849, "slab_gap_eV": 3.97, "highest_filled_state_shares": {"O": 0.94, "Si": 0.0, "Hf": 0.05, "P": 0.0, "Al": 0.0}, "lowest_empty_state_shares": {"O": 0.39, "Si": 0.0, "Hf": 0.61, "P": 0.0, "Al": 0.0}, "threshold_shift_V": 0.147, "largest_force_left_eV_per_angstrom": 0.088, "dopants": {"Al": {"effective_coordination_number": 3.95, "oxygen_bond_angstrom": 1.78, "share_of_its_oxygens_on_Si": 0.13, "share_of_its_oxygens_on_Hf": 0.67}, "P": {"effective_coordination_number": 3.95, "oxygen_bond_angstrom": 1.533, "share_of_its_oxygens_on_Si": 0.19, "share_of_its_oxygens_on_Hf": 0.62}}, "Si_O_Si_bridges": 44, "oxygens_on_one_Si": 8, "O_O_bonds": 0}, "structure_from_the_learned_potentials": {"cell_angstrom": [10.5, 10.5, 29.0], "elements": "O O O O O Si Si Si Si O Si Si O O O O O O O O Si Si O O Si Si O O O O Si O O Si Si O O Si O O Si Si Si Si O Si O O O O O O Si Si O O O Si O O O O O Si O O O O O Si O O Hf O Hf Hf Hf Hf O O O O O O O O O O O Hf O O O O O O O O O O O O O O Hf Hf Hf O O O O O Hf Hf Hf O O O O O Hf Hf Hf Hf Hf Hf O Hf O Hf Hf O O O O O Hf Hf O O Hf O O O O P P O P Al Al O O P O O Al O O O Al O O O O O O O", "tags": "011010011110010011100101011000111100001111111011100001110000000000111001221111211121211221222121121212211212212121211212122122221122111121222112111111111111111111111111", "positions_angstrom": [[1.5, 6.109, 8.406], [8.14, 3.082, 17.237], [1.191, 9.788, 10.293], [9.453, 1.032, 5.079], [8.109, 9.469, 14.663], [4.208, 8.184, 6.084], [9.647, 2.476, 5.874], [8.842, 0.271, 15.228], [0.25, 8.753, 11.122], [4.626, 10.078, 11.003], [7.886, 4.828, 9.268], [3.072, 6.487, 8.273], [7.533, 4.379, 7.776], [5.967, 2.914, 11.948], [8.498, 3.562, 5.461], [2.8, 2.696, 7.398], [1.938, 1.589, 9.514], [2.087, 6.655, 14.083], [5.824, 7.687, 11.235], [9.347, 2.106, 7.437], [7.524, 4.675, 6.189], [2.328, 8.053, 13.348], [7.769, 8.031, 7.518], [5.805, 9.529, 13.233], [6.704, 9.218, 7.548], [10.464, 6.626, 8.749], [8.207, 1.512, 12.026], [3.265, 4.152, 5.314], [8.193, 6.123, 5.805], [9.105, 8.671, 5.278], [6.595, 8.861, 14.512], [0.964, 8.479, 18.448], [9.656, 0.735, 9.476], [7.204, 2.281, 11.038], [9.963, 10.041, 5.591], [0.976, 9.902, 5.071], [5.645, 8.907, 6.363], [2.952, 1.328, 8.263], [6.516, 1.201, 10.058], [9.388, 6.178, 13.947], [9.562, 0.685, 12.377], [4.982, 8.84, 12.024], [0.676, 0.811, 10.163], [5.338, 6.37, 10.447], [10.344, 7.65, 9.998], [2.338, 2.895, 5.842], [0.323, 1.41, 11.634], [3.934, 6.631, 9.663], [6.673, 5.839, 9.678], [3.351, 7.867, 7.437], [0.69, 3.065, 5.71], [9.98, 10.101, 7.213], [4.397, 5.188, 5.952], [5.387, 0.098, 9.686], [5.972, 9.259, 8.982], [9.528, 9.642, 11.795], [5.934, 4.643, 5.749], [2.359, 10.478, 5.686], [3.961, 5.355, 7.52], [3.424, 9.337, 5.264], [2.252, 0.192, 7.318], [2.692, 1.472, 5.092], [4.458, 0.77, 8.527], [8.807, 7.499, 6.411], [10.143, 7.243, 7.274], [4.354, 6.725, 5.337], [1.059, 8.118, 12.324], [9.387, 5.47, 9.173], [7.882, 3.501, 10.214], [9.003, 0.622, 7.994], [7.481, 0.161, 7.565], [3.669, 8.034, 12.444], [3.953, 4.968, 23.5], [5.103, 3.217, 23.925], [7.783, 8.452, 19.784], [5.197, 10.08, 17.532], [0.168, 0.083, 18.334], [0.56, 3.286, 18.425], [10.353, 3.226, 23.929], [1.497, 10.205, 20.277], [5.028, 6.48, 16.259], [1.594, 3.221, 20.236], [2.661, 3.224, 23.876], [7.146, 4.893, 15.356], [5.423, 4.968, 22.111], [9.786, 4.593, 19.372], [7.154, 3.202, 20.172], [5.422, 8.47, 22.108], [10.349, 10.226, 23.924], [4.904, 4.587, 15.851], [7.908, 10.224, 23.874], [7.95, 8.474, 21.917], [5.424, 1.471, 22.106], [1.023, 3.994, 14.292], [2.658, 10.221, 23.871], [3.96, 10.134, 19.309], [5.765, 2.792, 16.395], [2.702, 1.476, 21.916], [4.903, 5.125, 11.459], [2.7, 8.475, 21.912], [3.958, 6.792, 19.705], [5.1, 10.22, 23.921], [5.098, 6.718, 23.924], [6.743, 10.273, 20.327], [5.379, 6.596, 18.161], [1.288, 10.226, 22.398], [2.969, 1.392, 19.859], [7.951, 4.972, 21.919], [10.349, 6.723, 23.925], [3.909, 0.487, 16.465], [7.906, 6.727, 23.874], [0.79, 2.911, 16.46], [6.542, 3.22, 22.399], [7.904, 1.334, 19.792], [1.292, 3.227, 22.4], [2.472, 9.377, 14.255], [9.16, 7.0, 19.4], [7.953, 1.476, 21.918], [7.158, 5.497, 18.003], [7.91, 3.224, 23.876], [3.18, 4.766, 19.682], [3.951, 8.469, 23.497], [9.201, 8.473, 23.502], [7.931, 5.078, 19.829], [6.538, 6.72, 22.4], [9.204, 4.973, 23.503], [2.657, 6.725, 23.867], [3.956, 1.47, 23.5], [5.869, 9.274, 15.887], [0.455, 5.842, 14.954], [6.539, 10.222, 22.399], [0.172, 8.475, 22.112], [9.716, 1.828, 19.042], [2.093, 1.717, 14.692], [9.563, 0.155, 16.65], [6.695, 6.662, 20.305], [9.205, 1.475, 23.503], [2.686, 8.435, 19.809], [0.174, 1.479, 22.112], [2.702, 4.97, 21.914], [1.286, 6.724, 22.396], [6.313, 8.45, 18.38], [4.958, 4.287, 13.792], [0.172, 4.974, 22.11], [4.1, 2.968, 19.864], [1.756, 8.422, 17.071], [5.743, 4.354, 12.51], [9.073, 9.956, 19.404], [7.072, 2.132, 16.701], [7.681, 5.934, 14.019], [0.22, 6.167, 19.104], [1.384, 6.812, 20.315], [3.022, 3.823, 15.765], [1.758, 3.085, 15.279], [4.43, 4.795, 18.061], [1.52, 9.881, 16.615], [2.618, 0.181, 15.356], [1.081, 7.381, 16.268], [6.783, 1.069, 17.855], [9.76, 0.779, 13.99], [8.207, 4.829, 16.716], [9.856, 5.329, 16.674], [6.725, 7.332, 14.156], [7.604, 1.398, 15.458], [1.592, 5.111, 18.408], [1.68, 1.485, 18.338], [7.11, 5.01, 12.614], [3.207, 8.233, 17.562]]}, "structure_after_r2SCAN": {"cell_angstrom": [10.5, 10.5, 29.0], "elements": "O O O O O Si Si Si Si O Si Si O O O O O O O O Si Si O O Si Si O O O O Si O O Si Si O O Si O O Si Si Si Si O Si O O O O O O Si Si O O O Si O O O O O Si O O O O O Si O O Hf O Hf Hf Hf Hf O O O O O O O O O O O Hf O O O O O O O O O O O O O O Hf Hf Hf O O O O O Hf Hf Hf O O O O O Hf Hf Hf Hf Hf Hf O Hf O Hf Hf O O O O O Hf Hf O O Hf O O O O P P O P Al Al O O P O O Al O O O Al O O O O O O O", "tags": "011010011110010011100101011000111100001111111011100001110000000000111001221111211121211221222121121212211212212121211212122122221122111121222112111111111111111111111111", "positions_angstrom": [[1.5, 6.109, 8.406], [8.153, 2.739, 17.284], [1.152, 9.772, 10.291], [9.453, 1.032, 5.079], [8.068, 9.185, 14.622], [4.208, 8.184, 6.084], [9.647, 2.476, 5.874], [8.824, -0.036, 15.212], [0.178, 8.749, 11.096], [4.646, 10.024, 11.034], [7.89, 4.788, 9.275], [3.072, 6.487, 8.273], [7.533, 4.379, 7.776], [5.879, 2.825, 11.84], [8.498, 3.562, 5.461], [2.8, 2.696, 7.398], [1.935, 1.569, 9.523], [1.881, 6.394, 13.821], [5.801, 7.615, 11.261], [9.347, 2.106, 7.437], [7.524, 4.675, 6.189], [2.234, 7.865, 13.278], [7.769, 8.031, 7.518], [5.685, 9.29, 13.332], [6.704, 9.218, 7.548], [10.458, 6.605, 8.741], [8.173, 1.511, 12.055], [3.265, 4.152, 5.314], [8.193, 6.123, 5.805], [9.105, 8.671, 5.278], [6.542, 8.588, 14.547], [0.985, 7.822, 18.427], [9.652, 0.753, 9.474], [7.188, 2.228, 11.008], [9.963, 10.041, 5.591], [0.976, 9.902, 5.071], [5.645, 8.907, 6.363], [2.952, 1.328, 8.263], [6.542, 1.118, 10.04], [9.36, 5.869, 14.03], [9.503, 0.63, 12.365], [4.903, 8.736, 12.027], [0.663, 0.804, 10.173], [5.318, 6.298, 10.474], [10.319, 7.626, 9.987], [2.338, 2.895, 5.842], [0.29, 1.358, 11.664], [3.938, 6.586, 9.665], [6.658, 5.756, 9.73], [3.351, 7.867, 7.437], [0.69, 3.065, 5.71], [9.98, 10.101, 7.213], [4.397, 5.188, 5.952], [5.37, 0.053, 9.69], [5.95, 9.225, 8.971], [9.418, 9.626, 11.705], [5.934, 4.643, 5.749], [2.359, 10.478, 5.686], [3.961, 5.355, 7.52], [3.424, 9.337, 5.264], [2.252, 0.192, 7.318], [2.692, 1.472, 5.092], [4.458, 0.77, 8.527], [8.807, 7.499, 6.411], [10.143, 7.243, 7.274], [4.354, 6.725, 5.337], [0.931, 8.193, 12.37], [9.384, 5.444, 9.173], [7.888, 3.438, 10.192], [9.003, 0.622, 7.994], [7.481, 0.161, 7.565], [3.541, 7.936, 12.317], [3.888, 4.436, 23.575], [5.038, 2.685, 24.0], [7.719, 7.934, 19.854], [5.163, 9.626, 17.651], [0.11, -0.463, 18.342], [0.504, 2.751, 18.548], [10.288, 2.694, 24.004], [1.399, 9.651, 20.317], [4.978, 6.056, 16.358], [1.51, 2.672, 20.334], [2.596, 2.692, 23.95], [7.149, 4.574, 15.41], [5.359, 4.436, 22.186], [9.718, 4.101, 19.381], [7.107, 2.681, 20.247], [5.358, 7.938, 22.183], [10.285, 9.693, 23.998], [4.91, 4.199, 15.868], [7.843, 9.692, 23.949], [7.885, 7.941, 21.992], [5.359, 0.939, 22.181], [0.982, 3.609, 14.367], [2.593, 9.689, 23.946], [3.926, 9.66, 19.49], [5.764, 2.43, 16.478], [2.637, 0.944, 21.991], [4.859, 5.084, 11.522], [2.636, 7.943, 21.986], [3.888, 6.29, 19.825], [5.035, 9.688, 23.996], [5.033, 6.186, 23.998], [6.702, 9.76, 20.398], [5.312, 6.124, 18.277], [1.224, 9.694, 22.473], [2.892, 0.88, 19.926], [7.886, 4.44, 21.994], [10.284, 6.19, 24.0], [3.854, 0.081, 16.651], [7.841, 6.194, 23.949], [0.756, 2.602, 16.563], [6.477, 2.688, 22.474], [7.853, 0.819, 19.859], [1.227, 2.694, 22.475], [2.519, 9.016, 14.365], [9.099, 6.483, 19.521], [7.888, 0.944, 21.993], [7.113, 5.05, 18.077], [7.845, 2.692, 23.951], [3.125, 4.274, 19.757], [3.886, 7.937, 23.572], [9.136, 7.941, 23.577], [7.876, 4.566, 19.889], [6.473, 6.188, 22.474], [9.139, 4.44, 23.578], [2.592, 6.193, 23.942], [3.891, 0.938, 23.574], [5.887, 8.974, 15.97], [0.473, 5.503, 14.941], [6.474, 9.689, 22.474], [0.108, 7.943, 22.187], [9.654, 1.274, 19.087], [2.024, 1.318, 14.853], [9.606, -0.242, 16.602], [6.618, 6.142, 20.377], [9.14, 0.943, 23.578], [2.633, 7.925, 19.911], [0.109, 0.947, 22.187], [2.637, 4.438, 21.989], [1.222, 6.192, 22.471], [6.266, 7.969, 18.448], [4.912, 4.06, 13.796], [0.107, 4.442, 22.185], [4.014, 2.456, 19.922], [1.902, 7.893, 17.133], [5.686, 4.22, 12.508], [8.996, 9.402, 19.356], [7.074, 1.772, 16.791], [7.648, 5.668, 14.099], [0.163, 5.698, 19.071], [1.3, 6.294, 20.385], [3.009, 3.45, 15.796], [1.722, 2.72, 15.376], [4.391, 4.336, 18.164], [1.524, 9.324, 16.69], [2.592, -0.213, 15.499], [1.554, 6.752, 16.272], [6.781, 0.69, 17.927], [9.683, 0.586, 13.984], [8.22, 4.518, 16.776], [9.834, 5.178, 16.759], [6.664, 7.05, 14.222], [7.589, 1.052, 15.537], [1.554, 4.576, 18.505], [1.604, 0.953, 18.38], [7.073, 4.813, 12.661], [3.34, 7.877, 17.713]]}, "run_times": ["melt and quench of 2 cells with the learned potential PET-MAD, 64 runs (168 atoms): 2,604 to 7,128 s each on 4 vCPUs (AMD EPYC, Intel Xeon).", "r²SCAN relaxation, 127 runs (168 atoms): 114 to 1,436 s each on 16 vCPUs (AMD EPYC, Intel Xeon).", "HSE06 single point, 4 runs (168 atoms): 409 to 771 s each on 16 vCPUs (AMD EPYC, Intel Xeon)."]}